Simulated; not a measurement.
{"formula": "Ag3GeF7", "space_group": "Cm", "property": "phonon spectrum", "method": {"name": "harmonic phonons by finite displacements in r²SCAN", "program": "The DFT code for the forces and phonopy 4.13 for the dynamical matrices, with our own scripts for the force constants, their interpolation and the sums", "known_error": "In our tests of r²SCAN on insulators without moments, the highest optical frequency at Γ, without any longitudinal shift, was typically 1.3% from the measured one (91 crystals) and the entropy at 298 K 1.2% (62), with nine in ten within about 6 and 4%, but one soft polar mode was 30% too low. Those tests had phonopy's usual interpolation, and not this one, which hasn't been tested against measurement. It's least sure for the softest sound waves, which it can make too stiff or too soft, and so for the displacements, above all in layers, chains or molecules."}, "notes": ["The force constants are from frozen waves at 6 distinct wavevectors, on a superlattice that is at least 10 Å across.", "The LO–TO splitting is from Born charges and ε∞ found by perturbation theory with r²SCAN.", "The optical frequencies at Γ are without the shift of the longitudinal modes.", "The sums over the modes are given whether or not the crystal survives to each temperature, and leave out anharmonicity and thermal expansion.", "An instability between the calculated wavevectors could be missed, as could a weak one to a uniform strain.", "The Debye temperature is that of a Debye spectrum with the same mean frequency, and can lie far from the usual one, which rests on the sound waves.", "Wavevectors q are in the reciprocal axes of the conventional cell.", "The remaining notes are on the crystal's structure and ground state.", "r²SCAN puts Cu's and Ag's filled d levels too high, so such a compound's gap is typically 1 to 2 eV too narrow, and can close."], "caution": "The crystal's structure or ground state is in some doubt; see the notes after the results.", "structure": {"cell": {"a": 7.933, "b": 7.545, "c": 5.74, "beta": 116.8}, "sites": [["Ag", "2a", 0, 0, 0], ["Ag", "4b", 0.0199, 0.2334, 0.4023], ["Ge", "2a", 0.5078, 0, 0.9138], ["F", "2a", -0.0115, 0, 0.6073], ["F", "2a", 0.3855, 0, 0.1173], ["F", "2a", 0.6434, 0, 0.7306], ["F", "4b", 0.1632, 0.3291, 0.1262], ["F", "4b", 0.359, 0.1709, 0.7092]], "relaxed_in": "r²SCAN", "starting_structure": "a calculated one from the Alexandria database"}, "values": {"has_imaginary_modes": false, "highest_frequency_cm-1": 634, "optical_frequencies_at_gamma_cm-1": [38, 46, 50, 72, 86, 90, 90, 96, 98, 108, 117, 120, 162, 209, 216, 230, 306, 310, 321, 322, 333, 334, 353, 370, 445, 467, 553, 569, 592, 615], "highest_longitudinal_frequency_at_gamma_cm-1": 634, "frequencies_at_zone_boundary_cm-1": {"q = (0, 0, 1/2)": [21, 30, 40, 41, 54, 59, 76, 80, 82, 88, 89, 97, 108, 123, 124, 163, 214, 214, 226, 304, 320, 321, 330, 336, 345, 348, 393, 440, 456, 557, 590, 600, 633], "q = (1, 0, 0)": [24, 30, 36, 40, 44, 53, 79, 86, 88, 91, 98, 106, 117, 129, 134, 163, 218, 219, 229, 308, 308, 320, 334, 336, 353, 353, 366, 457, 461, 552, 576, 612, 616], "q = (1/2, 1/2, 1/2)": [24, 32, 39, 44, 46, 51, 58, 74, 85, 101, 106, 107, 119, 125, 129, 159, 218, 219, 225, 303, 309, 329, 331, 336, 340, 348, 386, 445, 473, 562, 570, 605, 618], "q = (1, 0, 1/2)": [27, 28, 44, 58, 61, 74, 77, 78, 82, 91, 100, 106, 110, 120, 121, 162, 211, 226, 231, 303, 320, 323, 326, 328, 342, 347, 383, 463, 477, 560, 574, 596, 613], "q = (1/2, 1/2, 0)": [32, 41, 45, 54, 58, 64, 74, 77, 86, 89, 96, 103, 115, 116, 131, 159, 206, 224, 231, 308, 313, 322, 325, 332, 345, 364, 375, 449, 473, 555, 573, 608, 623]}, "dispersion_cm-1": {"(ζ, 0, 0)": {"ζ = 0": [0, 0, 0, 38, 49, 50, 84, 86, 90, 91, 98, 108, 111, 117, 142, 162, 209, 216, 230, 306, 310, 321, 324, 333, 353, 362, 370, 446, 467, 560, 590, 592, 626], "ζ = 1/2*": [16, 25, 45, 46, 61, 71, 75, 79, 89, 89, 103, 108, 113, 120, 122, 163, 210, 221, 230, 307, 309, 319, 328, 335, 351, 359, 370, 451, 465, 557, 585, 601, 621], "ζ = 1": [24, 30, 36, 40, 44, 53, 79, 86, 88, 91, 98, 106, 117, 129, 134, 163, 218, 219, 229, 308, 308, 320, 334, 336, 353, 353, 366, 457, 461, 552, 576, 612, 616]}, "(0, ζ, 0)": {"ζ = 0": [0, 0, 0, 42, 46, 65, 72, 86, 90, 90, 96, 98, 115, 120, 127, 162, 209, 218, 231, 306, 316, 321, 322, 334, 353, 370, 374, 445, 470, 553, 569, 615, 625], "ζ = 1/2*": [24, 34, 40, 44, 60, 62, 71, 78, 85, 89, 95, 106, 110, 121, 140, 159, 210, 221, 230, 308, 315, 322, 323, 337, 348, 362, 373, 452, 463, 555, 571, 615, 619], "ζ = 1": [24, 30, 36, 40, 44, 53, 79, 86, 88, 91, 98, 106, 117, 129, 134, 163, 218, 219, 229, 308, 308, 320, 334, 336, 353, 353, 366, 457, 461, 552, 576, 612, 616]}, "(0, 0, ζ)": {"ζ = 0": [0, 0, 0, 38, 47, 50, 72, 86, 90, 90, 98, 108, 117, 119, 125, 165, 209, 216, 230, 306, 310, 322, 333, 333, 338, 353, 395, 445, 467, 553, 590, 592, 632], "ζ = 1/4*": [16, 24, 42, 48, 50, 51, 64, 81, 84, 86, 94, 100, 117, 121, 129, 163, 212, 215, 229, 306, 314, 320, 332, 335, 342, 351, 394, 442, 462, 555, 590, 596, 632], "ζ = 1/2": [21, 30, 40, 41, 54, 59, 76, 80, 82, 88, 89, 97, 108, 123, 124, 163, 214, 214, 226, 304, 320, 321, 330, 336, 345, 348, 393, 440, 456, 557, 590, 600, 633]}}, "density_of_states": {"bin_width_cm-1": 40, "percent_of_modes": [7, 16, 17, 6, 2, 9, 0, 6, 15, 3, 0, 6, 0, 2, 5, 6]}, "mean_frequency_cm-1": 240, "mean_frequency_by_element_cm-1": {"Ag": 84, "Ge": 302, "F": 299}, "debye_temperature_of_the_mean_frequency_K": 461, "widest_gap_cm-1": 75, "branch_groups": [{"branches": 15, "range_cm-1": [0, 142], "kinetic_energy_percent": {"Ag": 52, "F": 40}}, {"branches": 1, "range_cm-1": [159, 165], "kinetic_energy_percent": {"Ag": 81, "F": 18}}, {"branches": 3, "range_cm-1": [206, 231], "kinetic_energy_percent": {"F": 96}}, {"branches": 8, "range_cm-1": [302, 399], "kinetic_energy_percent": {"F": 85, "Ge": 12}}, {"branches": 2, "range_cm-1": [440, 477], "kinetic_energy_percent": {"F": 99}}, {"branches": 4, "range_cm-1": [552, 634], "kinetic_energy_percent": {"F": 80, "Ge": 20}}], "zero_point_energy_meV_per_atom": 44.7, "vibrational_free_energy_meV_per_atom": {"50 K": 44, "100 K": 38, "200 K": 19, "298 K": -10, "600 K": -138, "1000 K": -366}, "vibrational_entropy_J_per_K_mol_atoms": {"50 K": 6.0, "100 K": 13.2, "200 K": 24.2, "298 K": 32.3, "600 K": 48.3, "1000 K": 60.7}, "isochoric_heat_capacity_J_per_K_mol_atoms": {"50 K": 7.9, "100 K": 13.0, "200 K": 18.8, "298 K": 21.5, "600 K": 23.9, "1000 K": 24.6}, "isochoric_specific_heat_at_298_K_J_per_g_K": 0.446, "mean_on_site_force_constant_N_per_m": {"Ag": 69, "Ge": 568, "F": 133}, "rms_displacement_along_one_axis_at_298_K_Å": {"Ag": 0.175, "Ge": 0.128, "F": 0.184}, "rms_displacement_along_one_axis_at_0_K_Å": {"Ag": 0.053, "Ge": 0.042, "F": 0.074}, "rms_displacement_by_axis_at_298_K_Å": {"Ag": {"a": 0.184, "b": 0.185, "c": 0.157}, "Ge": {"a": 0.132, "b": 0.122, "c": 0.133}, "F": {"a": 0.173, "b": 0.18, "c": 0.19}}}, "ground_state": {"method": "r²SCAN", "program": "dft", "energy_above_hull_meV_per_atom": 26, "magnetic_order": "none"}, "notes_on_the_results": {"notes": ["For the interpolation, each force constant, apart from the dipoles' part, which is summed by Ewald's method, is shared among its pair's periodic images, with weights that fall as the seventh power of their distance, and the shares are then adjusted to meet Born and Huang's conditions of rotational invariance and zero stress. That leaves the modes at the superlattice's own wavevectors as they were calculated.", "The zone's boundary is listed only where a wave doubles the cell. The softest mode there has 56% of its kinetic energy on Ag and 44% on F. F moves furthest.", "The dispersion's lines are in the reciprocal axes of the conventional cell, and run from Γ up to the wave that doubles the primitive cell. A point with * is interpolated, which is least sure for the lowest branches, and can make a real mode imaginary, or an imaginary one real. At ζ = 0 the longitudinal modes have their shift for that direction.", "The remaining notes are on the crystal's structure and ground state.", "The crystal's relaxation moved far from the starting structure."]}, "run_times": {"this_property": ["r²SCAN single point (11 atoms, 192 k-points): 25 s on 4 vCPUs (AMD EPYC).", "r²SCAN single point, 161 runs: from 8 s (11 atoms, 192 k-points) to 26 s (22 atoms, 96 k-points) on 16 vCPUs, summing to 46 min.", "r²SCAN DFPT permittivity and Born charges with their ground state (11 atoms, 100 k-points, further k-points of its own for the field's response): 41 s on 16 vCPUs (AMD EPYC).", "phonopy, phonon spectrum and thermal properties from given force constants (11 atoms): 4 s on 4 vCPUs (AMD EPYC).", "phonopy, phonon spectrum and thermal properties from given force constants (11 atoms): 14 s on 1 vCPU (Intel Xeon).", "phonopy, phonon density of states from given force constants (11 atoms): 5 s on 1 vCPU (Intel Xeon).", "phonopy, phonon dispersion from given force constants (11 atoms): 1 s on 1 vCPU (Intel Xeon).", "Together these used 13 vCPU-hours."]}}